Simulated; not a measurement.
{"formula": "La8Sb4Te3", "space_group": "C2/m", "property": "plasma frequency and Fermi velocity", "method": {"name": "r²SCAN+rVV10", "program": "The DFT code and BoltzTraP2 26.3.1", "known_error": "In our tests on 28 metals, its plasma frequencies missed the measured ones by 13% in the median and were mostly too high, most of all in the magnets Fe and FeSn, at 1.7 and 2.6 times the measured."}, "notes": ["BoltzTraP2 interpolated the bands from 776 irreducible k-points. The sums over the Fermi surface are at 300 K, without spin–orbit coupling. The plasma frequency is Drude's, unscreened. All electrons are taken to have one mean free path λ, which isn't calculated. Correlations that make electrons heavier are left out."], "structure": {"cell": {"a": 12.899, "b": 12.918, "c": 9.121, "beta": 134.84}, "sites": [["La", "4g", 0, 0.2487, 0], ["La", "4h", 0, 0.2527, 0.5], ["La", "4i", 0.2492, 0, 0.4936], ["La", "4i", 0.2528, 0, 0.0041], ["Sb", "2a", 0, 0, 0], ["Sb", "2d", 0, 0.5, 0.5], ["Sb", "4e", 0.25, 0.25, 0], ["Te", "2c", 0, 0, 0.5], ["Te", "4f", 0.25, 0.25, 0.5]], "relaxed_in": "r²SCAN+rVV10", "starting_structure": "a calculated one from the Alexandria database"}, "values": {"plasma_frequency_eV": 2.45, "rms_fermi_velocity_1e5_m_per_s": 3.76, "resistivity_times_mean_free_path_1e-16_ohm_m2": 35.1, "lowest_plasma_frequency_eV": 2.32, "highest_plasma_frequency_eV": 2.57, "resistivity_times_mean_free_path_along_best_axis_1e-16_ohm_m2": 32.9, "resistivity_times_mean_free_path_along_worst_axis_1e-16_ohm_m2": 37.5}, "ground_state": {"method": "r²SCAN+rVV10", "program": "dft", "energy_above_hull_meV_per_atom": 75, "magnetic_order": "none"}, "notes_on_the_results": {"notes": ["The plasma frequency is 2.57 eV along a, 2.47 along b and 2.32 normal to the ab plane, with a root mean square of 2.45. On their own k-mesh, these sums have 0.59 states per eV and atom at the Fermi level.", "The resistivity times λ is 32.9 × 10⁻¹⁶ Ω m² along a, 35.1 along b and 37.5 normal to the ab plane, with a harmonic mean of 35.1."]}, "run_times": {"this_property": ["r²SCAN+rVV10 single point with band energies, 7 runs (15 atoms, 96 k-points): from 28 s (bands at 39 k-points) to 2.1 min (bands at 776 k-points) on 16 vCPUs (AMD EPYC), summing to 9.5 min.", "BoltzTraP2, band interpolation and Boltzmann transport, 4 runs (15 atoms, 7 bands): from 2 s (39 irreducible k-points) to 5 s (776 irreducible k-points) on 4 vCPUs, summing to 13 s.", "Together these used 2.5 vCPU-hours."]}}